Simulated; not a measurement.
{"formula": "V2CrGe", "space_group": "P4_2/mmc", "property": "electric field gradients and quadrupole couplings", "method": {"name": "r²SCAN", "program": "dft", "known_error": "In our tests on 74 crystals, none a known magnet or with a U, 83 quadrupole couplings lay typically 10% from the measured ones, but small ones can be far off, and in four salts with nearly degenerate d orbitals Fe's Mössbauer splittings were mostly 1.6 to 3 times too large."}, "notes": ["The gradients are for atoms at rest. Vzz is the tensor's principal value of largest size. A coupling is the size of eQVzz/h, for the isotope's tabulated quadrupole moment Q (Stone, IAEA, INDC(NDS)-0833, 2021).", "The gradients are those of the magnetic state, whose order, uneven filling of the orbitals or slight distortion can give a site a gradient or an asymmetry that the structure's symmetry forbids. Where it makes a site's atoms differ, the largest is given. An NQR line leaves out the hyperfine field of that order, which would split it.", "The remaining notes are on the crystal's structure and ground state.", "r²SCAN puts the magnetic metals Cr, Fe and Co too low in energy beside many of their compounds, so one that has been made can seem unstable, most of all where that element is among its competing phases.", "r²SCAN can give a metal moments that are too large, or that the real one lacks, and can choose the wrong order."], "caution": "Some of these results are doubtful; see the notes after them.", "structure": {"cell": {"a": 4.698, "c": 4.699}, "sites": [["V", "4j", 0.247, 0, 0], ["Cr", "2f", 0.5, 0.5, 0.25], ["Ge", "2c", 0, 0.5, 0]], "relaxed_in": "r²SCAN", "starting_structure": "a calculated one from the Open Quantum Materials Database"}, "values": {"sites": {"V": {"Vzz_1e21_V_per_m2": -1.56, "asymmetry": 0.98, "isotope": "51V", "quadrupole_coupling_size_MHz": 1.96, "highest_NQR_line_MHz": 0.377}, "Cr": {"Vzz_1e21_V_per_m2": 1.12, "asymmetry": 0.0, "isotope": "53Cr", "quadrupole_coupling_size_MHz": 4.05, "highest_NQR_line_MHz": 2.03}, "Ge": {"Vzz_1e21_V_per_m2": 2.58, "asymmetry": 0.66, "isotope": "73Ge", "quadrupole_coupling_size_MHz": 12.2, "highest_NQR_line_MHz": 1.97}}}, "ground_state": {"method": "r²SCAN", "program": "dft", "energy_above_hull_meV_per_atom": 19, "magnetic_order": "antiferromagnetic"}, "notes_on_the_results": {"notes": ["By Löwdin's projections, V's d orbitals hold 4.06 electrons, and dxy + dx²−y² − (dxz + dyz)/2 − dz² is +0.02, with z along the axis of Vzz. These counts move charge from anions to cations, so they compare only between sites with like neighbours, and to about 0.03 electron. A positive imbalance makes Vzz more positive, but uneven p orbitals, which aren't counted, often outweigh it.", "At Cr and Ge, a coarser mesh of k-points may change the gradient by up to a quarter, or by 0.04 × 10²¹ V/m² where it is small.", "Where the asymmetry is near 1, Vzz's sign and axis say little."]}, "run_times": {"this_property": ["r²SCAN single point with electric field gradients, 2 runs (16 atoms, spin-polarised): 22 s (432 k-points) and 36 s (882 k-points) on 16 vCPUs (AMD EPYC).", "r²SCAN single point (16 atoms, 432 k-points, spin-polarised): 30 s on 16 vCPUs (AMD EPYC).", "Together these used 23 vCPU-minutes."]}}